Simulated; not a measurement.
{"film": "amorphous InGaZnO₄ of low density (5.53 g/cm³)", "defect": "an oxygen vacancy", "method": "Plane-wave PAW DFT in VASP 6.6.1, with the potentials In_d, Ga_d_GW, Zn, O and H, at 450 eV, in a periodic amorphous cell of about 72 metal atoms, made self-consistent at the one k-point (¼, ¼, ¼). Each run begins with a rough one in PBEsol, which in a charged cell gives a BRMIX warning, as it starts from neutral atoms. Every run is a single point at a structure that r²SCAN relaxed in our DFT code, in a cell that a learned potential had quenched. A defect's structure is a minimum from a search about one site. It needn't be the lowest there, nor its charge the stable one. The cell has one defect for about 100 O, and a uniform background cancels any charge. Its O are matched to the perfect film's by the least movement, which also names any vacant site, and a distance from the defect is from the nearest of that site and its H. r²SCAN and LAK are meta-GGAs, and HSE06 is a screened hybrid. A shift is a core electron's binding energy, as XPS sees it, less its element's mean in the perfect cell. An initial-state shift has no hole, and is that of the depth of r²SCAN's 1s level, for the metals too. A shift with the hole comes from the cost in total energy of taking an electron from one atom's O 1s, In 3d, Ga 2p or Zn 2p shell and out of the cell, while the valence electrons relax, without spin, and the atoms and the other core electrons are held. That cost less the 1s level's depth is set against its mean over eight O, or two atoms of that metal, drawn at random from the perfect cell, and the difference is added to the initial-state shift. A defect's cell is aligned with the perfect one on the levels of the half of the atoms that lie furthest from the defect. The atoms described are any hydroxyl's O, the nearest metal to any H on metal and, where electrons are trapped, the nearby metal or pair of metals whose spheres gain most s electrons in r²SCAN. Beside an H, those must also match the metals that hold the electrons in our DFT code. If that leaves no O or no metal, the most changed one is added, which is that within 4 Å whose 1s level the defect moves most, up or down. In, Ga and Zn count as bonded to O within 2.65, 2.35 and 2.5 Å, and to H within 2.45, 2.2 and 2.25, and H to O within 1.3.", "film's_making": "The film is modelled by 8 cubic, periodic and stoichiometric cells of 168 atoms, with no surface and no hydrogen of their own. A learned potential cooled each from a melt, at 10 K/ps from 1,900 to 700 K, in a swollen box that it then released, which left it less dense, with wider voids. r²SCAN relaxed the cells to zero pressure, though a cube keeps a shear stress of about 1 GPa, and aged them: it put a vacancy (neutral, and +2) or a proton at each O, or a hydride beside each metal atom, relaxed, undid that and relaxed again, and kept any form that was over 0.04 eV lower with no O–O or metal–metal bond. A wider search can still find lower ones. A sputtered or ALD film isn't made so, and its structure may differ.", "known_errors": "An initial-state shift can have the wrong sign beside a defect: in our first 450 or so defects, r²SCAN's hole added 0.4 to 1.0 eV at a hydroxyl, and took 0.3 to 1.0 eV from a metal with trapped electrons, 0.2 ± 0.1 from a hydride's metal and 0.1 ± 0.2 from an O beside a vacancy. Beside a charged defect that was alone, with no free carriers, the shifts would be roughly 0.2 eV higher for each positive charge and lower for each negative one, which can be 100% of them, and that isn't added. The few drawn atoms leave the zero of the shifts with a hole unsure by about 0.04 eV, or 8% of a shift of 0.5 eV. In five defects' cells, a cutoff of 600 eV or four k-points moved r²SCAN's shifts by at most 0.01 eV, or 2% of their mean size. Between gases, such shifts were within about 5% of those of PySCF with all electrons, though each metal had only two or three gases. No larger cell was tried, and no second code has repeated a film.", "lab_check": "Against hydroxyls' measured O 1s shifts in eight crystalline hydroxides and oxyhydroxides, r²SCAN's were 14% (0.16 eV) off on average, mostly too small, which passes our bar of 25%. LAK's and HSE06's were 12% off. In amorphous InGaZnO₄, ZnGa₂O₄ and ZnAl₂O₄, seven separations of O 1s from a metal's line, less the same in that metal's own oxide, were 92% (0.23 eV) off in r²SCAN, which misses that bar, though the sources themselves scatter by 0.1 to 0.3 eV. The shifts of metal–metal bonds in GaSe and InSe had the right sign and were 33% too small, but are too few for a test. No shift at a vacancy or a hydride was checked.", "series": "XPS shifts: oxygen vacancies in amorphous InGaZnO₄ of low density (5.53 g/cm³)", "cell": {"name": "cell 3, site 129", "atoms_with_no_defect": "In24 Ga24 Zn24 O96", "side_Å": 13.13, "film's_density_g/cm³": 5.53}, "charge": "0", "metals_about_the_vacant_site_in_the_perfect_film": "Ga2Zn3", "atoms_within_4_Å_of_the_defect_or_described_below,_by_their_numbers_in_this_cell,_xyz_in_Å": "the vacant site: 0.00 0.00 0.00; Zn 58: 0.92 1.32 0.40; Ga 46: 1.20 -0.44 -1.13; Ga 43: -1.58 0.37 -1.64; O 98: -2.29 -0.39 -0.05; Zn 67: -1.42 -1.78 0.89; O 85: -0.24 -0.62 -2.36; Zn 57: -1.80 1.02 1.43; O 132: -1.02 -0.48 2.50; O 115: -0.38 2.40 1.33; O 149: 1.78 -2.10 -0.34; O 112: -1.75 2.17 -1.23; O 113: 2.12 1.52 1.95; In 21: 0.77 0.38 3.18; O 159: 2.45 0.34 -2.23; O 74: -0.49 -3.15 1.60; O 138: 2.18 -1.18 2.69; In 8: 1.60 -3.00 1.78; Zn 63: -1.31 3.61 0.15; O 89: -0.93 -3.34 -1.72", "atoms": [{"line": "O 1s of atom 159", "is": "the most changed O within 4 Å", "neighbours_(and_how_many_O_each_metal_has)": "Ga at 1.84 Å (3 O), Zn at 1.94 Å (4 O), Zn at 1.95 Å (4 O), Zn at 2.36 Å (5 O)", "from_the_defect_Å": 3.33, "in_the_perfect_film": "Ga at 1.90 Å (4 O), Zn at 2.03 Å (4 O), Zn at 2.05 Å (4 O), Zn at 2.08 Å (4 O)", "moved_from_there_Å": 0.98, "initial-state_shift_in_r²SCAN_eV": -0.3, "of_which_the_change_from_the_perfect_film_eV": -1.1, "shift_with_the_hole_eV": {"r²SCAN": -0.44, "LAK": -0.51, "HSE06": -0.5}}, {"line": "Zn 2p of atom 58", "is": "a metal with a share of the trapped electrons", "neighbours": "O at 1.93 and 1.97 Å; nearest metal Ga at 2.34 Å", "from_the_defect_Å": 1.66, "in_the_perfect_film": "O at 1.97, 1.99, 2.02 and 2.05 Å; nearest metal Ga at 2.76 Å", "moved_from_there_Å": 0.44, "s_electrons_gained_in_r²SCAN": 0.19, "initial-state_shift_in_r²SCAN_eV": 1.28, "of_which_the_change_from_the_perfect_film_eV": 0.89, "shift_with_the_hole_eV": {"r²SCAN": 0.57, "LAK": 0.53, "HSE06": 0.52}}, {"line": "Ga 2p of atom 46", "is": "a metal with a share of the trapped electrons", "neighbours": "O at 1.84, 1.90 and 1.93 Å; nearest metal Zn at 2.34 Å", "from_the_defect_Å": 1.7, "in_the_perfect_film": "O at 1.84, 1.85, 1.86 and 1.90 Å; nearest metal Zn at 2.76 Å", "moved_from_there_Å": 0.34, "s_electrons_gained_in_r²SCAN": 0.07, "initial-state_shift_in_r²SCAN_eV": 0.1, "of_which_the_change_from_the_perfect_film_eV": -0.36, "shift_with_the_hole_eV": {"r²SCAN": -0.33, "LAK": -0.36, "HSE06": -0.36}}], "other_atoms_within_4_Å": {"columns": "the atom (and its neighbours), its distance from the defect in Å, its initial-state shift in r²SCAN, and the change in that from the perfect film, in eV", "rows": ["Ga 43 (4 O, was 5 O) 2.31 0.34 0.32", "O 98 (GaZn3) 2.33 1.16 0.98", "Zn 67 (3 O, was 4 O) 2.45 1.23 0.96", "O 85 (InGa2) 2.45 0.25 0.03", "Zn 57 (4 O, was 5 O) 2.51 0.38 0.30", "O 132 (In2Zn2) 2.74 0.50 0.32", "O 115 (InZn3) 2.77 0.16 0.29", "O 149 (In3Ga) 2.77 0.36 -0.27", "O 112 (Ga2Zn) 3.05 0.03 0.24", "O 113 (In3Zn) 3.26 0.19 0.11", "In 21 (5 O) 3.30 0.32 0.11", "O 74 (In2Zn) 3.57 -0.27 0.18", "O 138 (In3Zn) 3.66 0.26 -0.01", "In 8 (6 O) 3.84 0.21 0.03", "Zn 63 (4 O) 3.84 -0.14 0.17", "O 89 (In3) 3.87 -0.02 -0.04"]}, "initial-state_shifts_in_r²SCAN_of_the_cell's_95_O": {"mean_change_from_the_perfect_film_of_the_11_within_4_Å_eV": 0.07, "greatest_eV": {"here": 1.16, "at_the_same_sites_in_the_perfect_film": 0.8}, "number_over_+0.8_eV": {"here": 1, "at_the_same_sites_in_the_perfect_film": 1}}, "mean_seconds_for_one_hole_on_16_vCPUs,_with_the_last_two_starting_from_r²SCAN's_orbitals": {"the start in PBEsol": 258, "r²SCAN": 425, "LAK": 452, "HSE06": 2699}, "run_times": ["r²SCAN ground state, with core levels and field gradients, in VASP, 2 runs (167 to 168 atoms): 896 to 969 s each on 16 vCPUs (AMD EPYC, Intel Xeon).", "single points with a core hole in r²SCAN, then LAK, then HSE06, in VASP, 3 runs (167 atoms): 3,287 to 4,923 s each on 16 vCPUs (AMD EPYC, Intel Xeon).", "LAK ground state, with core levels and field gradients, in VASP (167 atoms): 1,141 s on 16 vCPUs (AMD EPYC).", "HSE06 ground state, with core levels and field gradients, in VASP (167 atoms): 3,001 s on 16 vCPUs (AMD EPYC)."]}